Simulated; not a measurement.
{"formula": "Ag3V4O12", "space_group": "P1", "property": "relaxed structure and formation energy", "method": {"name": "r²SCAN", "program": "dft", "known_error": "On oxides and halides in our tests, it missed measured formation enthalpies by 0.07 eV per atom and volumes by 1% on average. Its competing phases and elements may have used any of our builds. Put on one zero, their energies agreed within 0.13 meV per atom in nine of ten, but about one magnetic run in fifty ended in another state."}, "notes": ["The hull is built from a list of measured and predicted phases of these elements, in the same method. Most of those were relaxed by a learned potential and then loosely by DFT, which in a few left the potential's cell as it was.", "In our tests the cohesive energies of 22 transition metals missed by 0.4 eV per atom on average, and a compound carries its elements' errors in proportion.", "A label such as Ag1 counts that element's sites, in the structure's order.", "The formation energy is relative to fcc Ag, bcc V and O₂ molecules.", "Our list of phases has no other structure of this formula, so none was compared.", "The relaxed crystal is itself among the listed phases, one from the Materials Project.", "r²SCAN can choose the wrong magnetic order, or give one to a crystal that really has none."], "caution": "Some of these results are doubtful; see the notes after them.", "values": {"formation_energy_eV_per_atom": -1.894, "energy_above_hull_meV_per_atom": 31, "cohesive_energy_eV_per_atom": 5.12, "band_gap_eV": 0.1, "gap_is_direct": false, "least_direct_gap_eV": 0.17, "density_g_per_cm3": 4.91, "volume_Å3_per_atom": 12.8, "magnetic_order": "ferrimagnetic", "kind_of_order_is_decided_in_this_method": true, "net_moment_μB_per_formula_unit": 0.0, "dimensions_of_bonding": 3, "is_polar": true, "nearest_neighbours_Å": {"V–O": 1.62, "Ag–O": 2.13}, "neighbours": {"Ag1": "5 O at 2.26 to 2.58 Å [distorted AgO₅ square pyramid]", "Ag2": "5 O (4 at 2.23 to 2.48 and 1 at 2.86 Å) [2 more O at 3.06 to 3.08 Å]", "Ag3": "5 O at 2.22 to 2.48 Å and 1 Ag at 2.98 Å [distorted AgO₅ square pyramid]", "Ag4 and Ag6": "6 O (4 at 2.13 to 2.23 and 2 at 2.53 to 2.63 Å) [AgO₆ octahedron, uneven bonds, angles 83 to 97°]", "Ag5": "5 O at 2.30 to 2.42 Å and 1 Ag at 2.98 Å [distorted AgO₅ square pyramid]", "V1, V2, V3, V4, V6, V7 and V8": "6 O (4 at 1.62 to 1.88 and 2 at 2.17 to 2.37 Å) [VO₆ octahedron, uneven bonds, angles 72 to 109°]", "V5": "6 O (2 at 1.65 to 1.67, 2 at 1.88, 1 at 2.13 and 1 at 2.41 Å, the nearest two 106° apart) [VO₆ octahedron, uneven bonds, angles 75 to 106°]", "O1, O10, O13 and O22": "4 V (2 at 1.85 to 1.88 and 2 at 2.20 to 2.41 Å, the nearest two 141 to 142° apart)", "O2, O3, O8 and O14": "1 V at 1.64 to 1.71 Å and 2 Ag at 2.13 to 2.48 Å", "O4, O7 and O19": "2 V (1 at 1.65 to 1.67 and 1 at 2.29 to 2.33 Å) and 1 Ag at 2.23 to 2.40 Å", "O5 and O6": "1 V at 1.67 to 1.68 Å and 3 Ag (1 at 2.21 to 2.23 and 2 at 2.48 to 2.63 Å)", "O9, O17 and O21": "1 V at 1.68 to 1.78 Å and 3 Ag at 2.14 to 2.62 Å", "O11, O12 and O23": "3 V (2 at 1.85 to 1.87 and 1 at 2.13 to 2.21 Å, the nearest two 143 to 146° apart)", "O15": "1 V at 1.62 Å and 1 Ag at 2.22 Å (V–O–Ag 126°)", "O16": "2 V at 1.64 and 2.17 Å (119° apart)", "O18": "1 V at 1.65 Å and 2 Ag at 2.20 and 2.53 Å", "O20": "1 V at 1.67 Å and 3 Ag (1 at 2.26, 1 at 2.35 and 1 at 2.86 Å)", "O24": "3 V (1 at 1.84, 1 at 1.85 and 1 at 2.26 Å, the nearest two 149° apart)"}, "shortest_distances_of_other_pairs_Å": {"V–V": 3.19, "Ag–V": 3.35}, "lowest_mixture_of_other_formulas": [{"formula": "AgVO3", "space_group": "Cm", "share_of_atoms": 0.658, "formation_energy_eV_per_atom": -1.854, "structure_is_from": "the Materials Project"}, {"formula": "AgV3O8", "space_group": "P2_1/m", "share_of_atoms": 0.316, "formation_energy_eV_per_atom": -2.23, "structure_is_from": "the Materials Project"}, {"formula": "O2", "space_group": "C2/m", "share_of_atoms": 0.026, "formation_energy_eV_per_atom": -0.028, "structure_is_from": "the Materials Project"}], "energy_above_that_mixture_meV_per_atom": 31}, "structure": {"cell": {"a": 7.08, "b": 8.68, "c": 8.803, "alpha": 75.32, "beta": 81.4, "gamma": 68.64}, "sites": [["Ag", "1a", 0, 0, 0], ["Ag", "1a", -0.0078, 0.1626, 0.577], ["Ag", "1a", 0.3493, 0.2534, 0.1805], ["Ag", "1a", 0.4299, 0.6233, 0.0862], ["Ag", "1a", 0.5087, 0.9981, 0.9796], ["Ag", "1a", 0.923, 0.6231, 0.0894], ["V", "1a", 0.109, 0.5496, 0.4524], ["V", "1a", 0.126, 0.3588, 0.8313], ["V", "1a", 0.2312, 0.8904, 0.3429], ["V", "1a", 0.2482, 0.6936, 0.7204], ["V", "1a", 0.6096, 0.5536, 0.448], ["V", "1a", 0.6242, 0.3591, 0.829], ["V", "1a", 0.7264, 0.8952, 0.3476], ["V", "1a", 0.7481, 0.6953, 0.719], ["O", "1a", 0.0328, 0.6251, 0.6992], ["O", "1a", 0.0863, 0.3896, 0.019], ["O", "1a", 0.157, 0.0966, 0.3213], ["O", "1a", 0.1801, 0.8869, 0.6063], ["O", "1a", 0.2015, 0.7246, 0.9041], ["O", "1a", 0.1545, 0.5222, 0.2663], ["O", "1a", 0.1658, 0.3569, 0.5638], ["O", "1a", 0.2073, 0.1484, 0.8602], ["O", "1a", 0.2801, 0.867, 0.1475], ["O", "1a", 0.3248, 0.6182, 0.473], ["O", "1a", 0.3602, 0.4138, 0.7783], ["O", "1a", 0.501, 0.8234, 0.3858], ["O", "1a", 0.5306, 0.6264, 0.7022], ["O", "1a", 0.5628, 0.3861, 0.017], ["O", "1a", 0.6224, 0.099, 0.3152], ["O", "1a", 0.6867, 0.8821, 0.5992], ["O", "1a", 0.7018, 0.7327, 0.9021], ["O", "1a", 0.6548, 0.524, 0.2658], ["O", "1a", 0.6846, 0.3611, 0.566], ["O", "1a", 0.7265, 0.1485, 0.8553], ["O", "1a", 0.7798, 0.8649, 0.151], ["O", "1a", 0.8281, 0.6184, 0.4718], ["O", "1a", 0.8564, 0.4209, 0.79], ["O", "1a", 0.9979, 0.8361, 0.3825]], "relaxed_in": "r²SCAN", "before_relaxation": {"source": "a calculated one from the Materials Project", "space_group": "P1", "cell": {"a": 7.218, "b": 8.919, "c": 9.062, "alpha": 73.12, "beta": 78.48, "gamma": 66.38}, "sites": [["Ag", "1a", 0, 0, 0], ["Ag", "1a", 0.0181, 0.1609, 0.5807], ["Ag", "1a", 0.3335, 0.2512, 0.1705], ["Ag", "1a", 0.4282, 0.6186, 0.0791], ["Ag", "1a", 0.5144, 0.9902, 0.9793], ["Ag", "1a", 0.9167, 0.6197, 0.0806], ["V", "1a", 0.1138, 0.5534, 0.4417], ["V", "1a", 0.1239, 0.3494, 0.8196], ["V", "1a", 0.2216, 0.893, 0.3411], ["V", "1a", 0.2324, 0.6834, 0.7148], ["V", "1a", 0.6155, 0.5551, 0.4395], ["V", "1a", 0.6219, 0.3487, 0.8169], ["V", "1a", 0.7155, 0.9, 0.3456], ["V", "1a", 0.7314, 0.6867, 0.7117], ["O", "1a", 0.0208, 0.6172, 0.6943], ["O", "1a", 0.0795, 0.3744, 0.0082], ["O", "1a", 0.1445, 0.1036, 0.3223], ["O", "1a", 0.1643, 0.881, 0.5966], ["O", "1a", 0.1709, 0.714, 0.8967], ["O", "1a", 0.1734, 0.5264, 0.2573], ["O", "1a", 0.1739, 0.3563, 0.557], ["O", "1a", 0.2075, 0.1344, 0.8466], ["O", "1a", 0.2758, 0.877, 0.1434], ["O", "1a", 0.3253, 0.6209, 0.462], ["O", "1a", 0.3576, 0.4039, 0.7668], ["O", "1a", 0.496, 0.8268, 0.3756], ["O", "1a", 0.5194, 0.6176, 0.6951], ["O", "1a", 0.546, 0.3728, 0.0056], ["O", "1a", 0.6005, 0.1074, 0.3127], ["O", "1a", 0.6666, 0.8785, 0.5886], ["O", "1a", 0.6676, 0.725, 0.8924], ["O", "1a", 0.6743, 0.5281, 0.2574], ["O", "1a", 0.6929, 0.3575, 0.5597], ["O", "1a", 0.7368, 0.1327, 0.8442], ["O", "1a", 0.7865, 0.8715, 0.1465], ["O", "1a", 0.8286, 0.6186, 0.4631], ["O", "1a", 0.8502, 0.4125, 0.7832], ["O", "1a", 0.9895, 0.84, 0.3778]]}}, "notes_on_the_results": {"notes": ["DFT reaches this structure both by itself and after a learned potential has taken the relaxation's first steps. No distortion of lower symmetry was looked for, except any that an order of spins or orbitals brings, so the crystal may be unstable against one.", "Through its 5 to 6 O, each Ag shares edges with 0 to 5 Ag and 0 to 2 V, and corners with 0 to 3 Ag (Ag–O–Ag 90 to 138°) and 4 to 6 V. Through its 6 O, each V shares edges with 0 to 1 Ag and 3 to 5 V, and corners with 3 to 5 Ag and 2 V (V–O–V 141 to 149°).", "Its opposed Ag moments are equal, as in an antiferromagnet, and it counts as ferrimagnetic only because no symmetry relates their sites.", "The band gap is indirect, from the zone-boundary point k = (0.5, 0, 0) to the zone-boundary point k = (0, 0, 0.5). Both edges of the gap belong to the spin of the negative moments. The least direct gap within one spin lies at the zone-boundary point k = (0, 0, 0.5). Here k is in the reciprocal axes of the conventional cell.", "Without a U, the gap in r²SCAN of a compound with moments on an open d shell can be several times too narrow."]}, "run_times": {"relaxation_and_ground_state": ["The learned potential PET-OMat, first guess at the structure, which DFT may not use (38 atoms): 17 s on 4 vCPUs (Intel Xeon).", "r²SCAN single point, 21 runs: from 30 s (38 atoms, 60 k-points, light settings) to 5.1 min (38 atoms, 210 k-points, spin-polarised) on 16 vCPUs, summing to 39 min.", "r²SCAN relaxation, 2 runs (38 atoms, spin-polarised): 2.5 min (36 k-points, 9 steps) and 3.9 min (96 k-points, 10 steps) on 16 vCPUs (AMD EPYC).", "r²SCAN single point, 2 runs (38 atoms, 60 k-points, spin-polarised, light settings): 2.0 to 2.4 min each on 16 vCPUs (AMD EPYC).", "r²SCAN single point with band energies, 3 runs (38 atoms, 216 k-points, spin-polarised): from 4.0 min (bands at 15 k-points) to 7.2 min (bands at 178 k-points) on 16 vCPUs (AMD EPYC), summing to 16 min.", "Together these used 17 vCPU-hours."]}}